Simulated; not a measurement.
{"formula": "Mg2Ag9Al4", "space_group": "P-3m1", "property": "relaxed structure and formation energy", "method": {"name": "r²SCAN", "program": "dft", "known_error": "On alloys and other crystals with few anions or none in our tests, it missed measured formation enthalpies by 0.05 eV per atom and volumes by 1.5% on average. Its competing phases and elements may have used any of our builds. Put on one zero, their energies agreed within 0.13 meV per atom in nine of ten, but about one magnetic run in fifty ended in another state."}, "notes": ["A learned potential took the relaxation's first steps, and DFT finished it. No distortion of lower symmetry was looked for, except any that an order of spins or orbitals brings, so the crystal may be unstable against one.", "The hull is built from a list of measured and predicted phases of these elements, in the same method. Most of those were relaxed by a learned potential and then loosely by DFT, which in a few left the potential's cell as it was.", "In our tests the cohesive energies of 22 transition metals missed by 0.4 eV per atom on average, and a compound carries its elements' errors in proportion.", "The states at the Fermi level are averaged over about 0.1 eV.", "A label such as Ag1 counts that element's sites, in the structure's order.", "The formation energy is relative to hcp Mg, fcc Ag and fcc Al.", "Our list of phases has no other structure of this formula, so none was compared."], "structure": {"cell": {"a": 4.566, "c": 14.15}, "sites": [["Mg", "2d", "1/3", "2/3", 0.2637], ["Ag", "1a", 0, 0, 0], ["Ag", "2c", 0, 0, 0.1931], ["Ag", "2c", 0, 0, 0.3909], ["Ag", "2d", "1/3", "2/3", 0.0688], ["Ag", "2d", "1/3", "2/3", 0.4618], ["Al", "2d", "1/3", "2/3", 0.6513], ["Al", "2d", "1/3", "2/3", 0.8654]], "relaxed_in": "r²SCAN", "before_relaxation": {"source": "a calculated one from the Alexandria database", "space_group": "P-3m1", "cell": {"a": 4.57, "c": 14.654}, "sites": [["Mg", "2d", "1/3", "2/3", 0.265], ["Ag", "1a", 0, 0, 0], ["Ag", "2c", 0, 0, 0.1897], ["Ag", "2c", 0, 0, 0.3841], ["Ag", "2d", "1/3", "2/3", 0.0741], ["Ag", "2d", "1/3", "2/3", 0.4591], ["Al", "2d", "1/3", "2/3", 0.6439], ["Al", "2d", "1/3", "2/3", 0.8699]]}}, "values": {"formation_energy_eV_per_atom": -0.047, "energy_above_hull_meV_per_atom": 66, "cohesive_energy_eV_per_atom": 2.95, "band_gap_eV": 0.0, "states_at_fermi_level_per_eV_per_atom": 0.24, "unenhanced_sommerfeld_coefficient_mJ_per_K2_per_mol_of_atoms": 0.56, "density_g_per_cm3": 7.33, "volume_Å3_per_atom": 17.03, "magnetic_order": "none", "dimensions_of_bonding": 3, "is_polar": false, "nearest_neighbours_Å": {"Ag–Al": 2.68, "Ag–Ag": 2.73, "Mg–Ag": 2.76}, "neighbours": {"Mg": "8 Ag (5 at 2.76 to 2.82 and 3 at 3.19 Å) and 6 Al (3 at 2.90 and 3 at 3.21 Å)", "Ag1": "8 Ag (2 at 2.73 and 6 at 2.81 Å) and 6 Al at 3.25 Å", "Ag2": "5 Ag (1 at 2.73, 1 at 2.80 and 3 at 3.17 Å), 3 Al at 2.76 Å and 3 Mg at 2.82 Å", "Ag3": "3 Al at 2.70 Å, 5 Ag (1 at 2.80, 3 at 2.82 and 1 at 3.09 Å) and 3 Mg at 3.19 Å", "Ag4": "1 Mg at 2.76 Å, 4 Al (3 at 2.80 and 1 at 2.88 Å) and 9 Ag (3 at 2.81, 3 at 3.17 and 3 at 3.28 Å)", "Ag5": "4 Al (1 at 2.68 and 3 at 3.08 Å), 1 Mg at 2.80 Å and 6 Ag (3 at 2.82 and 3 at 2.85 Å)", "Al1": "7 Ag (1 at 2.68, 3 at 2.70 and 3 at 3.08 Å), 3 Mg at 2.90 Å and 1 Al at 3.03 Å", "Al2": "10 Ag (7 at 2.76 to 2.88 and 3 at 3.25 Å), 1 Al at 3.03 Å and 3 Mg at 3.21 Å"}, "lowest_mixture_of_other_formulas": [{"formula": "MgAg2Al", "space_group": "Fm-3m", "share_of_atoms": 0.533, "formation_energy_eV_per_atom": -0.158, "structure_is_from": "the Materials Project"}, {"formula": "Ag3Al", "space_group": "R3", "share_of_atoms": 0.4, "formation_energy_eV_per_atom": -0.064, "structure_is_from": "the Materials Project"}, {"formula": "AgAl", "space_group": "Pmmn", "share_of_atoms": 0.067, "formation_energy_eV_per_atom": -0.043, "structure_is_from": "Alexandria"}], "energy_above_that_mixture_meV_per_atom": 66}, "notes_on_the_results": {"notes": ["No lower state came from starting with parallel spins."]}, "run_times": {"relaxation_and_ground_state": ["The learned potential PET-MAD, first guess at the structure, which DFT may not use (15 atoms): 8 s on 4 vCPUs (AMD EPYC).", "r²SCAN single point, 4 runs (15 atoms): from 12 s (144 k-points, light settings) to 24 s (50 k-points, spin-polarised) on 4 vCPUs (Intel Xeon), summing to 76 s.", "r²SCAN single point (15 atoms, 450 k-points): 5 s on 16 vCPUs (AMD EPYC).", "r²SCAN relaxation, 2 runs (15 atoms): 21 s (192 k-points, 5 steps) and 21 s (450 k-points, 4 steps) on 16 vCPUs (Intel Xeon).", "r²SCAN single point with band energies (15 atoms, 225 k-points, bands at 111 k-points): 21 s on 16 vCPUs (Intel Xeon).", "Together these used 24 vCPU-minutes."]}}